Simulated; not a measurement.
{"formula": "Al4C3", "space_group": "R-3m", "property": "barrier to an ion's migration", "of": {"ion": "Al", "charge": 3, "mechanism": "vacancy", "path": "the easiest"}, "method": {"name": "r²SCAN in a supercell, on paths from nudged elastic bands in the learned potential PET-MAD", "program": "The DFT code, with UPET 0.3.1 and ASE 3.30 for the paths"}, "notes": ["The barrier is the least energy, above the lowest form of one isolated vacancy, at which the hops that were found join into an endless path. The energy to make the vacancy, its binding to other defects, and zero-point motion are left out.", "The supercell has 112 atoms and repeats every 11.3 Å, with the crystal's lattice held. The vacancy is made by removing Al³⁺, against a uniform background charge, so no polaron goes with it. A real vacancy may take a lower charge than that.", "The potential's own values and the size corrections come from structures that the learned potential PET-MAD relaxed and DFT didn't. The potential was trained on r²SCAN, and has no notion of charge.", "Each energy has its own size correction, for the strain between the defect and its periodic copies, which the potential finds in a cell of 224 atoms. By a sum over point charges, the charge's interaction with its copies makes the barrier too high by about 0.8 eV divided by the static permittivity, which wasn't calculated.", "An element's sites are numbered in the order in which the structure lists them.", "Fixed settings of the search for hops, unless a run says otherwise: BFGS relaxes the defect's forms to 0.015 eV/Å or for 150 steps, whichever comes first. A band starts with 5 to 9 images between its ends, and has springs of 1 eV/Å² and the improved tangent. FIRE moves it to 0.3 eV/Å or for 25 steps, and then, with its top image climbing and looser limits for the others, to 0.04 eV/Å or for 80 steps. A band that passes a resting place is split there. A top image that hasn't settled is then moved on its own, by BFGS. A hop is given up if its ends relax to other places, if over 0.12 eV/Å is left on its top image, or if an atom jumps over 2.2 Å between images. In a larger cell BFGS relaxes each form and saddle to 0.01 eV/Å or for 110 steps, with a saddle kept from moving along its band. Any band still running 120 minutes into the search is stopped, and so is any relaxation at 180 minutes.", "Fixed settings of DFT's correction of a hop: it takes up to 10 quasi-Newton steps, which start from the potential's force constants and move no atom over 0.2 Å. They end once the next is predicted to change the energy by under 0.02 eV, or 0.06 after the last that is allowed, and that change is added. A saddle whose first forces reach 0.15 eV/Å (rms) is also tested by a step off it, if any step is left.", "The remaining notes are on the crystal's structure and ground state.", "The gap in r²SCAN is typically 20 to 30% too narrow, by our tests."], "caution": "Some of these results are doubtful; see the notes after them.", "structure": {"cell": {"a": 3.337, "c": 24.948}, "sites": [["Al", "6c", 0, 0, 0.1301], ["Al", "6c", 0, 0, 0.2935], ["C", "3a", 0, 0, 0], ["C", "6c", 0, 0, 0.2168]], "relaxed_in": "r²SCAN", "starting_structure": "a measured one from the Crystallography Open Database"}, "values": {"barrier_eV": 0.75, "path_crosses_the_crystal": "in the ab plane", "hops_calculated_in_DFT": [{"between": "Al2 and Al2", "length_Å": 3.34, "direction": "along a", "saddle_above_the_lowest_form_eV": 0.75}], "neighbours_of_the_moving_ion": {"at_the_limiting_saddle": "2 C at 1.91 to 1.99 Å, 1 more C at 2.42 Å and 4 Al at 2.48 to 2.89 Å", "nearest_other_atom_there": "C at 2.65 Å", "nearest_C_there_had_they_not_moved": "1.88 Å", "nearest_C_when_it_is_on_its_lattice_site": "4 at 1.91 to 2.17 Å"}, "size_correction_in_the_barrier_eV": -0.12, "by_the_learned_potential_alone": {"barrier_eV": 0.88, "energies_along_the_limiting_hop_without_size_correction_eV": [0.0, 0.33, 0.81, 1.01, 0.78, 1.0, 0.8, 0.33, 0.0], "limiting_hop_bows_by_Å": 0.6}}, "ground_state": {"method": "r²SCAN", "program": "dft", "energy_above_hull_meV_per_atom": 0, "magnetic_order": "none"}, "notes_on_the_results": {"notes": ["As the potential relaxes it, without DFT, the vacancy is lowest at Al2. It is 2.73 eV higher at Al1.", "In the potential, and before any correction for the cell's size, the limiting hop has a resting place on the way, 0.23 eV below the saddle.", "On the potential's vacancy and saddle, r²SCAN found forces of 0.18 eV/Å (rms). Relaxing them in r²SCAN moved atoms by up to 0.08 Å. That took 2 steps for the vacancy and 1 step for the saddle.", "Joining hops into one network in all three directions takes 5.58 eV, by a calculation that rests partly on structures which only the potential relaxed.", "In the supercell the potential has 1.01 eV for the saddle that limits its own easiest path, and on the same structures, with no atom moved, a second potential, PET-OMat, has 1.07 eV.", "The search follows a limited number of forms and hops, and can miss a lower path. Of 7 candidate hops, 5 were followed to a saddle."]}, "run_times": {"this_property": ["The learned potential PET-MAD, relaxations and nudged elastic bands for a vacancy's hops (111 atoms, at least 5 paths, minima and saddles relaxed again with 223 atoms): 13 min on 16 vCPUs (AMD EPYC).", "The learned potential PET-MAD, finite-difference Hessian to precondition DFT's steps, 2 runs (111 atoms): 3.5 min each on 4 vCPUs (AMD EPYC).", "r²SCAN single point, 5 runs (111 atoms, 1 k-point, charged cell): 12 to 21 s each on 4 vCPUs (AMD EPYC), summing to 77 s.", "Together these used 3.9 vCPU-hours."]}}